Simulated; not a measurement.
{"film": "amorphous In–Ga–Zn oxide (In:Ga:Zn = 1:3:6)", "defect": "one added H", "method": "Plane-wave PAW DFT in VASP 6.6.1, with the potentials In_d, Ga_d_GW, Zn, O and H, at 450 eV, in a periodic amorphous cell of about 72 metal atoms, made self-consistent at the one k-point (¼, ¼, ¼). Each run begins with a rough one in PBEsol, which in a charged cell gives a BRMIX warning, as it starts from neutral atoms. Every run is a single point at a structure that r²SCAN relaxed in our DFT code, in a cell that a learned potential had quenched. A defect's structure is a minimum from a search about one site. It needn't be the lowest there, nor its charge the stable one. The cell has one defect for about 100 O, and a uniform background cancels any charge. Its O are matched to the perfect film's by the least movement, which also names any vacant site, and a distance from the defect is from the nearest of that site and its H. r²SCAN and LAK are meta-GGAs, and HSE06 is a screened hybrid. A quadrupole coupling, as NMR sees it, is C_Q = eQV_zz/h, where V_zz is the largest principal value in size of the electric field gradient at the nucleus, with the atoms at rest and no spin. η is that tensor's asymmetry, from 0 to 1, and near 1 the sign of C_Q means little. Q is 2.85783 for ²H, −25.58 for ¹⁷O, 772 for ¹¹⁵In, 107 for ⁷¹Ga and 122 for ⁶⁷Zn, in mb (Pyykkö, Mol. Phys. 116, 1328, 2018), the last good to 8%. The cores are frozen, so their polarisation is left out. The atoms described are any H, any hydroxyl's O, the nearest metal to any H on metal and, where electrons are trapped, the nearby metal or pair of metals whose spheres gain most s electrons in r²SCAN. Beside an H, those must also match the metals that hold the electrons in our DFT code. If that leaves no O or no metal, the most changed one is added, which is that within 4 Å whose 1s level the defect moves most, up or down. In, Ga and Zn count as bonded to O within 2.65, 2.35 and 2.5 Å, and to H within 2.45, 2.2 and 2.25, and H to O within 1.3.", "film's_making": "The film is modelled by 8 cubic, periodic and stoichiometric cells of 154 atoms, with no surface and no hydrogen of their own. A learned potential cooled each from a melt, at 10 K/ps from 1,900 to 700 K, at no pressure. r²SCAN relaxed the cells to zero pressure, though a cube keeps a shear stress of about 1 GPa, and aged them: it put a vacancy (neutral, and +2) or a proton at each O, or a hydride beside each metal atom, relaxed, undid that and relaxed again, and kept any form that was over 0.04 eV lower with no O–O or metal–metal bond. A wider search can still find lower ones. A sputtered or ALD film isn't made so, and its structure may differ.", "known_errors": "Against PySCF's r²SCAN with all electrons in 11 small molecules, the gradients at In, Ga and Zn were on average 10 to 12% too small with the usual potentials, and 2 to 4% with semicore ones, which free the next s and p shells. With either they were about 4% too small at O, and 3% too large at H. In four cells of amorphous InGaZnO₄, semicore potentials raised In's by 10%, Ga's by 9% and Zn's by 4%. No value here is corrected for that. In five defects' cells with the usual potentials, a cutoff of 600 eV or four k-points moved an element's in r²SCAN by under 1% on average. No larger cell was tried, and no second code has repeated a film.", "lab_check": "Against seven measured couplings of Zn, Ga and O in crystalline oxides and hydroxides, r²SCAN's median miss was 20%, which misses our bar of 15%, LAK's 20% and HSE06's 18%. r²SCAN's were 20 to 26% too small at three Ga, 43% at the one Zn, and up to 17% too large at three O. With semicore potentials, which we tried afterwards, its median miss was 18%. We found none at In or H, or in a film.", "series": "Quadrupole couplings: added H atoms in amorphous In–Ga–Zn oxide (In:Ga:Zn = 1:3:6)", "cell": {"name": "cell 5, site 132", "atoms_with_no_defect": "In7 Ga21 Zn42 O84", "side_Å": 12.36, "film's_density_g/cm³": 5.44}, "charge": "−1", "hydrogen_is": "H on metal", "atoms_within_4_Å_of_the_defect_or_described_below,_by_their_numbers_in_this_cell,_xyz_in_Å": "H 154: 0.00 0.00 0.00; Zn 68: -0.12 -0.05 -1.57; In 3: -0.42 -0.03 2.19; O 96: 1.28 1.16 1.76; O 86: -1.80 -1.33 1.21; Zn 63: 1.16 2.34 0.28; Ga 17: -1.24 -2.36 -0.19; O 152: 2.51 -1.28 0.35; O 77: -0.90 -1.91 -1.99; O 109: -1.39 1.25 -2.30; O 149: -0.80 2.92 0.04; O 114: 1.38 -0.61 -2.73; Ga 9: 2.80 0.22 1.37; O 132: 1.23 2.45 -1.66; O 91: 0.82 -1.70 2.62; Ga 13: 1.62 -2.67 1.28; Zn 67: -2.43 2.25 0.93; O 145: 0.17 -3.42 0.41; Ga 26: -0.71 2.92 -1.89; O 111: -1.54 1.71 2.76; Zn 48: 2.33 1.07 -2.54; Zn 49: 2.84 -1.74 -1.60", "about_this_form": ["This form came from a search for H on metal, which usually isn't the lowest at this charge: in r²SCAN a hydroxyl beside a metal–metal bond is often lower.", "The film doesn't go back once this defect is undone, so its changes include a lasting rearrangement."], "nuclei": [{"nucleus": "²H of atom 154", "is": "an H on metal", "neighbours_(and_how_many_O_each_metal_has)": "Zn at 1.58 Å (3 O), In at 2.23 Å (5 O); nearest O at 2.47 and 2.54 Å", "C_Q_MHz": {"r²SCAN": 0.076, "LAK": 0.079, "HSE06": 0.078}, "η": {"r²SCAN": 0.09, "LAK": 0.1, "HSE06": 0.09}}, {"nucleus": "¹⁷O of atom 114", "is": "the most changed O within 4 Å", "neighbours_(and_how_many_O_each_metal_has)": "Zn at 1.93 Å (4 O), Zn at 1.95 Å (4 O), Zn at 1.98 Å (3 O), Zn at 2.17 Å (5 O)", "from_the_defect_Å": 3.12, "in_the_perfect_film": "Zn at 1.95 Å (4 O), Zn at 1.97 Å (4 O), Zn at 1.98 Å (4 O), Zn at 2.09 Å (5 O)", "moved_from_there_Å": 0.21, "in_the_perfect_film_in_r²SCAN": {"C_Q_MHz": 1.77, "η": 0.63}, "C_Q_MHz": {"r²SCAN": 2.13, "LAK": 2.11, "HSE06": 2.1}, "η": {"r²SCAN": 0.64, "LAK": 0.59, "HSE06": 0.67}}, {"nucleus": "⁶⁷Zn of atom 68", "is": "the nearest metal to an H on metal", "neighbours": "O at 1.96, 1.98 and 2.05 Å; H at 1.58 Å; nearest metal Zn at 2.87 Å", "from_the_defect_Å": 1.58, "in_the_perfect_film": "O at 1.92, 1.96, 1.97 and 2.16 Å; nearest metal Ga at 2.73 Å", "moved_from_there_Å": 0.17, "in_the_perfect_film_in_r²SCAN": {"C_Q_MHz": 31.7, "η": 0.2}, "C_Q_MHz": {"r²SCAN": 24.5, "LAK": 24.9, "HSE06": 25.2}, "η": {"r²SCAN": 0.5, "LAK": 0.5, "HSE06": 0.52}}], "other_atoms_within_4_Å": {"columns": "the atom (and its neighbours), its distance from the defect in Å, C_Q in MHz in the perfect film in r²SCAN, the same here in r²SCAN, LAK and HSE06, and η here in r²SCAN", "rows": ["In 3 (5 O and 1 H, was 5 O) 2.23 -150 173 173 183 0.47", "O 96 (InGaZn) 2.47 3.38 3.86 3.66 3.99 0.28", "O 86 (InGaZn) 2.54 4.95 5.53 5.11 5.79 0.73", "Zn 63 (4 O) 2.63 -22.7 -23.8 -24.2 -24.8 0.50", "Ga 17 (4 O) 2.67 14.1 -13.5 -13.6 -14.0 0.32", "O 152 (Ga2Zn) 2.84 5.43 5.63 5.35 5.78 0.76", "O 77 (Ga2Zn2) 2.90 4.33 4.46 4.34 4.56 0.61", "O 109 (GaZn3) 2.96 3.11 3.04 2.87 3.16 0.78", "O 149 (GaZn3) 3.03 2.51 2.67 2.57 2.71 0.32", "Ga 9 (4 O) 3.12 10.0 -12.4 -12.5 -13.0 0.74", "O 132 (InGaZn2) 3.20 3.10 3.37 3.24 3.48 0.54", "O 91 (InGaZn2) 3.23 -2.96 2.22 2.08 2.36 0.91", "Ga 13 (4 O) 3.38 -15.9 -14.3 -14.2 -14.7 0.95", "Zn 67 (5 O) 3.44 12.2 12.4 12.8 12.5 0.24", "O 145 (Ga2Zn) 3.45 4.72 4.74 4.52 4.87 0.79", "Ga 26 (5 O) 3.55 15.4 14.7 14.7 15.0 0.51", "O 111 (In2Zn2) 3.59 -3.13 -3.27 -3.10 -3.49 0.32", "Zn 48 (4 O) 3.61 23.7 21.4 21.8 21.6 0.40", "Zn 49 (5 O) 3.70 12.8 12.7 13.1 12.8 0.28"]}, "run_times": ["r²SCAN ground state, with core levels and field gradients, in VASP, 2 runs (154 to 155 atoms): 435 to 549 s each on 16 vCPUs (AMD EPYC).", "LAK ground state, with core levels and field gradients, in VASP (155 atoms): 689 s on 16 vCPUs (AMD EPYC).", "HSE06 ground state, with core levels and field gradients, in VASP (155 atoms): 2,034 s on 16 vCPUs (AMD EPYC)."]}